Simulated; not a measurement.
{"formula": "Na2CN2", "space_group": "C2/m", "property": "dielectric response", "method": {"name": "r²SCAN perturbation theory, at 0 K", "program": "our DFT code", "known_error": "In our tests against measurements, in r²SCAN, electronic permittivities of main-group and closed-shell compounds were typically 4% too high (65 crystals), and static ones under 20 were 4% off (85, mostly measured at room temperature)."}, "notes": ["The indices and the reflectance, at normal incidence, hold well below the gap and above the vibrations, and the polarisability is by Clausius and Mossotti's relation. A single permittivity is a mean over directions, and the single index and the reflectance follow from the mean electronic permittivity. The principal indices are listed lowest first, and the birefringence is their spread.", "Tensors have x along a and y in the plane of a and b, and a Born tensor is that of the atom at its site's listed position, with a row for each direction of the field.", "The listed frequencies are harmonic, at Γ and transverse, with each degenerate set given once. Stability away from Γ wasn't calculated.", "The remaining notes are on the crystal's structure and ground state.", "The gap in r²SCAN is typically 20 to 30% too narrow, by our tests."], "caution": "The crystal's structure or ground state is in some doubt; see the notes after the results.", "values": {"static_permittivity": 6.12, "electronic_permittivity": 2.64, "ionic_permittivity": 3.48, "refractive_index": 1.62, "principal_refractive_indices": [1.505, 1.525, 1.822], "birefringence": 0.316, "reflectance_below_the_gap": 0.057, "electronic_polarisability_Å3_per_formula_unit": 5.38, "static_permittivity_tensor": [[5.69, 0, 0.45], [0, 5.17, 0], [0.45, 0, 7.49]], "electronic_permittivity_tensor": [[2.42, 0, 0.29], [0, 2.27, 0], [0.29, 0, 3.22]], "born_charges_e": [{"site": "Na", "mean": 1.08, "tensor": [[1.05, 0, 0], [0, 1.02, 0], [-0.02, 0, 1.17]]}, {"site": "C", "mean": 0.94, "tensor": [[0.27, 0, 1.24], [0, -0.18, 0], [1.13, 0, 2.72]]}, {"site": "N", "mean": -1.55, "tensor": [[-1.18, 0, -0.62], [0, -0.93, 0], [-0.55, 0, -2.52]]}], "infrared_active_frequencies_cm-1": [221, 229, 230, 663, 677, 2052], "permittivity_that_each_adds": [1.19, 0.95, 1.21, 0.01, 0.01, 0.11], "other_optical_frequencies_cm-1": [135, 142, 220, 243, 246, 1288], "highest_polar_longitudinal_frequency_cm-1": 2152}, "structure": {"cell": {"a": 5.016, "b": 4.953, "c": 5.439, "beta": 108.99}, "sites": [["Na", "4i", 0.3224, 0, 0.693], ["C", "2a", 0, 0, 0], ["N", "4i", 0.1625, 0, 0.2259]], "relaxed_in": "r²SCAN", "starting_structure": "a calculated one from the Materials Project"}, "ground_state": {"method": "r²SCAN", "program": "our DFT code", "energy_above_hull_meV_per_atom": 0, "magnetic_order": "none"}, "notes_on_the_results": {"notes": ["Of the 3.48 that the ions add to the mean permittivity, 1.21 comes from the vibration at 230 cm⁻¹ (kinetic energy 46% Na, 41% N and 13% C), 1.19 from that at 221 cm⁻¹ (47% Na, 38% N and 16% C) and 0.95 from that at 229 cm⁻¹ (47% Na, 37% N and 17% C). The polar vibrations' mean frequency, weighted by what each adds and taken over inverse squares, is 231 cm⁻¹.", "The lowest optical vibration's kinetic energy is 63% Na and 37% N, and the highest one's 71% C and 29% N.", "The structure's symmetry forbids piezoelectricity.", "The remaining notes are on the crystal's structure and ground state.", "Only estimates put some other structures of this formula higher, so one may still be lower. They rest partly on a stored DFT result in ABINIT's r²SCAN, shifted by a fit to the scale of our DFT code's r²SCAN, and partly on a structure that a learned potential relaxed, and DFT didn't."]}, "run_times": {"this_property": ["Our DFT code, r²SCAN DFPT Γ-point phonons, permittivity and Born charges with their ground state (5 atoms, 144 k-points, further k-points of its own for the field's response): 11 s on 16 vCPUs (AMD EPYC)."]}}